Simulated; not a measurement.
{"formula": "Ba6Cu11F34", "space_group": "P-1", "property": "Bader charges", "method": {"name": "r²SCAN+U (U = 3 eV on Cu), with Bader's analysis of the density", "program": "our DFT code", "known_error": "In our tests on over 100 crystals, our DFT code's and VASP's mean charges of an element differed by 0.01 e in the median, and by about 0.3 e at most, in perchlorates, where our DFT code's match a calculation with all the electrons."}, "notes": ["Sites are numbered by element in the order of the structure's list, and are given only where an element's atoms differ by 0.05 e or more.", "A Bader charge is not an oxidation state: in a salt it's usually smaller, and in an alloy it also counts how the atoms share the space.", "Our own script averages the atoms' charges, and gives any maximum of the density on a bond between two like atoms of a non-metal or metalloid to those atoms.", "The remaining notes are on the crystal's structure and ground state.", "In our tests on five chlorides and bromides, the gap in r²SCAN with a U was up to 1.5 eV too narrow. We have tested no fluoride, whose gap may be several eV too narrow.", "r²SCAN+U can choose the wrong magnetic order, or give one to a crystal that really has none."], "values": {"mean_charges_e": {"Ba": 1.76, "Cu": 1.42, "F": -0.77}, "charges_of_unlike_sites_e": {"F1": -0.74, "F2": -0.76, "F3": -0.78, "F4": -0.76, "F5": -0.78, "F6": -0.8, "F7": -0.77, "F8": -0.78, "F9": -0.78, "F10": -0.76, "F11": -0.74, "F12": -0.76, "F13": -0.79, "F14": -0.78, "F15": -0.77, "F16": -0.78, "F17": -0.78}, "mean_basin_volumes_Å3": {"Ba": 23.1, "Cu": 8.9, "F": 13.3}}, "structure": {"cell": {"a": 7.455, "b": 9.992, "c": 10.24, "alpha": 83.01, "beta": 73.76, "gamma": 70.32}, "sites": [["Ba", "2i", 0.2058, 0.6368, 0.8495], ["Ba", "2i", 0.3253, 0.3465, 0.5264], ["Ba", "2i", 0.3627, 0.0926, 0.2177], ["Cu", "1a", 0, 0, 0], ["Cu", "2i", 0.1008, 0.7484, 0.5216], ["Cu", "2i", 0.1882, 0.4848, 0.2061], ["Cu", "2i", 0.1869, 0.0096, 0.683], ["Cu", "2i", 0.2639, 0.256, 0.8815], ["Cu", "2i", 0.3004, 0.7451, 0.2222], ["F", "2i", 0.0521, 0.8745, 0.199], ["F", "2i", 0.0543, 0.8713, 0.6711], ["F", "2i", 0.0734, 0.3477, 0.3016], ["F", "2i", 0.0775, 0.397, 0.7937], ["F", "2i", 0.1098, 0.1363, 0.0376], ["F", "2i", 0.1211, 0.6015, 0.403], ["F", "2i", 0.1507, 0.1457, 0.5082], ["F", "2i", 0.1881, 0.3896, 0.0196], ["F", "2i", 0.2427, 0.8967, 0.8807], ["F", "2i", 0.2788, 0.8567, 0.3642], ["F", "2i", 0.3011, 0.6195, 0.0939], ["F", "2i", 0.3272, 0.1364, 0.7311], ["F", "2i", 0.3254, 0.6185, 0.5743], ["F", "2i", 0.4281, 0.358, 0.2366], ["F", "2i", 0.4357, 0.8874, 0.604], ["F", "2i", 0.4593, 0.3826, 0.7458], ["F", "2i", 0.5021, 0.1415, 0.9326]], "relaxed_in": "r²SCAN+U (U = 3 eV on Cu)", "starting_structure": "a measured one from the Crystallography Open Database"}, "ground_state": {"method": "r²SCAN+U", "program": "our DFT code", "energy_above_hull_meV_per_atom": 0, "magnetic_order": "antiferromagnetic"}, "run_times": {"this_property": ["Our DFT code, r²SCAN+U single point with Bader charges (102 atoms, 40 k-points, spin-polarised): 8.2 min on 32 vCPUs (AMD EPYC)."]}}